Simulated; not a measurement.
{"formula": "Sc2Ti4Zn3N3", "space_group": "C2/c", "property": "orbital make-up of the electronic states", "method": {"name": "r²SCAN, with Löwdin's projections of the states", "program": "our DFT code", "known_error": "In our tests on 61 crystals, our DFT code and VASP agreed within 0.05 eV on a centre and 1 point on a share nine times in ten, but another choice of orbitals often changes a share by 10 to 60% of itself, and typically moves a centre by 0.1 eV, or by 0.3 for an early metal's d and 0.7 for a metal's p."}, "notes": ["Our DFT code projects the states on free atoms' orbitals, made orthogonal by Löwdin's method, and our own script averages over energy, so counts and shares are approximate.", "A shell's centre is the mean energy of the middle 80% of its filled states, over all its element's atoms, and its marks are the means around their 10% and 90% points. Its count includes its share of the bonds, so a formally empty shell has one too.", "What a shell has below the lowest energy that is counted, as in the 2s bands of N, O and F, is left out, so its count can be short.", "In our tests against measurement (in arXiv:1505.05245 and arXiv:2007.11150), r²SCAN put the d states of Zn and Cd 1.6 to 3.2 eV too high.", "Energies are from the Fermi level, and states are counted down to −12 eV, or −17 for Zn 3d. A shell may have gaps between its marks, so its centre is a mean and needn't be a level. Weight in a distant band can pull a mark far out, and the centre too.", "Densities of states are of both spins, and are converged to about 5%, except beside narrow peaks and in dips. Those at the Fermi level are averaged over about 0.1 eV, so beside a steep edge they take in its tail.", "The rest of the states lies in shells that aren't named, such as most elements' outer s, or in no orbital, as between the atoms. Most metals' empty p shells aren't projected on, so their neighbours' counts and shares take in part of that weight.", "The d shell of Sc is wide enough to take in part of the neighbours' states, so its weight in the filled states and at the Fermi level can be too high."], "structure": {"cell": {"a": 9.149, "b": 5.288, "c": 13.816, "beta": 102.87}, "sites": [["Sc", "8f", 0.0461, 0.0813, 0.8948], ["Ti", "8f", 0.1093, 0.4105, 0.079], ["Ti", "8f", 0.2268, 0.419, 0.421], ["Zn", "4e", 0, 0.4397, 0.25], ["Zn", "8f", 0.2375, 0.1532, 0.2504], ["N", "4c", 0.25, 0.25, 0], ["N", "8f", 0.0835, 0.2505, 0.5001]], "relaxed_in": "r²SCAN", "starting_structure": "a calculated one from the Open Quantum Materials Database"}, "values": {"filled_shells": {"Sc 3d": {"electrons_per_atom": 1.8, "centre_eV": -2.21, "lower_mark_eV": -5.7, "upper_mark_eV": -0.3}, "Ti 3d": {"electrons_per_atom": 2.8, "centre_eV": -2.26, "lower_mark_eV": -5.7, "upper_mark_eV": -0.3}, "Zn 3d": {"electrons_per_atom": 9.9, "centre_eV": -7.04, "lower_mark_eV": -7.5, "upper_mark_eV": -6.7}, "N 2p": {"electrons_per_atom": 4.2, "centre_eV": -5.03, "lower_mark_eV": -6.2, "upper_mark_eV": -4.0}}, "states_at_the_fermi_level_per_eV_per_atom": 0.34, "mean_states_per_eV_per_atom_in_ranges_from_the_fermi_level": {"−1.5 to 0 eV": 0.67, "−0.3 to 0 eV": 0.46, "0 to 0.3 eV": 0.35, "0 to 1.5 eV": 0.49}, "shares_at_the_fermi_level_percent": {"Ti 3d": 56, "Sc 3d": 22, "N 2p": 4, "Zn 3d": 1, "the rest": 17}, "states_at_the_fermi_level_per_eV_per_atom_of_its_element": {"Sc 3d": 0.44, "Ti 3d": 0.58, "Zn 3d": 0.011, "N 2p": 0.058}}, "ground_state": {"method": "r²SCAN", "program": "our DFT code", "energy_above_hull_meV_per_atom": 0, "magnetic_order": "none"}, "notes_on_the_results": {"notes": ["Within 1.5 eV of the Fermi level the density of states, per eV and atom and averaged over about 0.1 eV, is highest (0.84) at −0.65 eV. It stays above half of that from −1.53 to −0.08 eV, which reaches beyond those 1.5 eV. Within 1.5 eV of the Fermi level it is lowest (0.29) at +0.10 eV."]}, "run_times": {"this_property": ["Our DFT code, r²SCAN single point with density of states (24 atoms, 8×8×8 k-mesh, 15×15×15 k-mesh for the density of states): 4.5 min on 16 vCPUs (AMD EPYC)."]}}